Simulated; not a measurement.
{"formula": "Ca3PtAg2", "space_group": "Cmmm", "property": "orbital make-up of the electronic states", "method": {"name": "r²SCAN, with Löwdin's projections of the states", "program": "our DFT code", "known_error": "In our tests on 61 crystals, our DFT code and VASP agreed within 0.05 eV on a centre and 1 point on a share nine times in ten, but another choice of orbitals often changes a share by 10 to 60% of itself, and typically moves a centre by 0.1 eV, or by 0.3 for an early metal's d and 0.7 for a metal's p."}, "notes": ["Our DFT code projects the states on free atoms' orbitals, made orthogonal by Löwdin's method, and our own script averages over energy, so counts and shares are approximate.", "A shell's centre is the mean energy of the middle 80% of its filled states, over all its element's atoms, and its marks are the means around their 10% and 90% points. Its count includes its share of the bonds, so a formally empty shell has one too.", "Energies are from the Fermi level, and states are counted down to −12 eV. A shell may have gaps between its marks, so its centre is a mean and needn't be a level. Weight in a distant band can pull a mark far out, and the centre too.", "Densities of states are of both spins, and are converged to about 5%, except beside narrow peaks and in dips. Those at the Fermi level are averaged over about 0.1 eV, so beside a steep edge they take in its tail.", "The empty d shell of Ca is projected on for the shares, and not for the counts.", "The d shell of Ca is wide enough to take in part of the neighbours' states, so its weight at the Fermi level can be too high.", "These states are calculated without spin–orbit coupling, which would split Pt 5d."], "caution": "Some of these results are doubtful; see the notes after them.", "values": {"filled_shells": {"Pt 5d": {"electrons_per_atom": 9.5, "centre_eV": -2.93, "lower_mark_eV": -3.5, "upper_mark_eV": -2.3}, "Ag 4d": {"electrons_per_atom": 9.9, "centre_eV": -5.15, "lower_mark_eV": -5.4, "upper_mark_eV": -4.8}}, "states_at_the_fermi_level_per_eV_per_atom": 0.59, "mean_states_per_eV_per_atom_in_ranges_from_the_fermi_level": {"−1.5 to 0 eV": 0.29, "−0.3 to 0 eV": 0.44, "0 to 0.3 eV": 0.67, "0 to 1.5 eV": 0.58}, "shares_at_the_fermi_level_percent": {"Ca 3d": 55, "Pt 5d": 3, "Ag 4d": 1, "the rest": 41}, "states_at_the_fermi_level_per_eV_per_atom_of_its_element": {"Ca 3d": 0.65, "Pt 5d": 0.11, "Ag 4d": 0.025}}, "structure": {"cell": {"a": 5.064, "b": 15.224, "c": 7.303}, "sites": [["Ca", "4k", 0, 0, 0.2399], ["Ca", "8n", 0, 0.3279, 0.2321], ["Pt", "4i", 0, 0.1597, 0], ["Ag", "2b", 0.5, 0, 0], ["Ag", "2c", 0.5, 0, 0.5], ["Ag", "4j", 0, 0.1657, 0.5]], "relaxed_in": "r²SCAN", "starting_structure": "a calculated one from the Alexandria database"}, "ground_state": {"method": "r²SCAN", "program": "our DFT code", "energy_above_hull_meV_per_atom": 30, "magnetic_order": "none"}, "notes_on_the_results": {"notes": ["Within 1.5 eV of the Fermi level the density of states, per eV and atom and averaged over about 0.1 eV, is highest (0.69) at +0.25 eV. Within 1.5 eV of the Fermi level it is lowest (0.20) at −0.90 eV.", "The rest of the states lies in shells that aren't named, such as most elements' outer s, or in no orbital, as between the atoms. At the Fermi level it is so large that the named shells are a poor description. Most metals' empty p shells aren't projected on, so their neighbours' counts and shares take in part of that weight."]}, "run_times": {"this_property": ["Our DFT code, r²SCAN single point with density of states, 2 runs (12 atoms, 320 k-points, 1,764-point k-mesh for the density of states): 46 to 50 s each on 16 vCPUs (AMD EPYC).", "Of these, the runs added for the analysis of the shells (methods run: r²SCAN) used 13 vCPU-minutes.", "Of these, the runs added for the analysis of the Fermi level (methods run: r²SCAN) used 12 vCPU-minutes.", "A calculation may also rest on runs that weren't added for it."]}}